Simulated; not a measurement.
{"film": "amorphous Si₄O₅N₂", "gas": "Ne", "method": "Plane-wave PAW DFT in VASP 6.6.1, at Γ, in fixed periodic cells with one neutral molecule or atom of the gas. The learned potential PET-MAD-S 1.6, with D3, proposed the sites and paths, and chose the optimiser's steps. Any structure here was then relaxed on r²SCAN+rVV10's own forces, with a cutoff of 400 eV and VASP's standard PAW datasets for most non-metals. Those settings also gave the vibrations, and leave multiple bonds such as N₂'s about 1% too long. Energies are single points at those structures, with more accurate datasets and a cutoff of 600 eV, in r²SCAN+rVV10, rev-vdW-DF2, PBE0-D3(BJ) and r²SCAN. The last lacks long-range dispersion, and any of them may prefer another site or path than the first's. Spin is assumed to be absent. Energies have no zero-point or thermal term, unless they say so.", "cells": "The film is modelled by 6 periodic cells, with no surface, which were chosen from 32 for a low energy, a wide gap and few dangling bonds. First learned NEP potentials quenched them from the melt at a median of about 4 K/ps and a chosen density, with springs against gas molecules, and the learned PET-MAD-S 1.6 annealed those. r²SCAN, in an earlier build of our DFT code, then aged each by keeping whichever of over 100 local disturbances lowered it, and r²SCAN+rVV10 relaxed it to zero stress. This case tried 5 of them, with their atoms relaxed again in VASP.", "check_against_measurements": "This case has no verdict of its own. r²SCAN+rVV10's medians, with zero-point energy, were compared with measurements by marks that were set beforehand. Plain, melt-quenched amorphous SiO₂ passes, against silica glass. For He, Ne, H₂, O₂, Ar and N₂ the barriers to diffusion are off by 0.11 eV (14%) on average, and the permeabilities, at 200 to 1,000 °C, by a factor of 5. With Kr too, the permeabilities' activation energies are off by 0.16 eV (19%). Ar's barriers are too high, and O₂'s and N₂'s too low. SiO₂ of ordinary density that was built by bond switching is too open: its permeabilities are about 30 times too high, and their activation energies just miss their mark of 25%. A looser set of four barriers to diffusion, whose real films may differ from these cells, is off by 44%, and misses its mark of 35%. He's in amorphous ZrSiO₄ is within 1%, and water's is too low by under 10% in SiO₂ and by about a quarter in porous SiCOH, but H₂'s in hydrogenated carbon is six times too high. Against membranes that probably have pores or defects, with no mark, the activation energies of He and H₂ in SiC:H are six to eight times too high, and in the most methylated SiCOH, He's is about 20% too high and CO₂'s a third of the measured one. So a deposited film may pass a gas far more easily than these cells do.", "known_errors": "These are of the barrier to permeation in r²SCAN+rVV10, with percentages of the values' mean size. A case's cells scatter by 0.42 eV (37%) on average, as a standard deviation, so a median of five is itself rough. In cells of 22 films, nearly all of light elements, eight k-points or single points in a second code (our DFT code) each moved it by under 0.01 eV (under 1%) on average. Relaxing at the final settings moved it by 0.02 eV (1%), mostly through one cell that fell by a fifth. In the learned potential, eight copies of the cell with one molecule lowered it by 0.04 eV (3%) on average, and by up to 0.12 eV, in the 20 that converged. A harder search from another seed gave the same value, to 0.03 eV, in 24 of 28 cells, a lower one in two, a higher one in one, and no path in one. ", "film_alone": {"atoms_in_a_cell": {"N": 20, "O": 50, "Si": 40}, "density_g_per_cm3": 2.5, "median_gap_at_Γ_eV": {"r²SCAN+rVV10": 4.25, "rev-vdW-DF2": 3.69, "PBE0-D3(BJ)": 6.07, "r²SCAN": 4.33}}, "definitions": "A cell's path is the lowest that was found on which the gas can go on without end, in any one direction, through the periodic film. A window is a narrow place between two voids, and a top is a maximum of the energy along a path. The barrier to permeation is the highest top's energy minus the free gas's, and is negative where the whole path lies below that. The barrier to diffusion is that top's energy minus the cell's lowest site's, for a gas that has come to equilibrium among the sites. The gas has to stay whole, with no new covalent bond, though it may bind to a metal's ion, and H₂O, NH₃, HF and H₂ to any cation. Nothing here includes pinholes, cracks, grain boundaries, pores wider than a cell or transport after a reaction, any of which can carry far more in a real film. The potential searched the windows, dropping any hop in which the gas reacts, and it alone shows that a path joins up. DFT converged those of its tops that could be the highest, and their rivals, and then relaxed to both sides of the highest. A ring is a loop of the film's bonds at that top. The gas is followed in straight lines from the top to the minima on both sides, and may cross the smallest ring well before or after the top, which counts only if that ring is still whole. A larger ring is also named if one was found around the gas at the top. A top's lowest vibration is taken for the one along the path, and is left out. The gas's vibrations are harmonic, with the film held. One whose force constant is negative or under 0.05 eV/Å² is listed as soft, and is raised to that wherever it's used. The film's strain energy is that of its atoms as they stand, with the gas taken away, minus the relaxed film's. Two of the film's atoms count as bonded up to 0.33 Å beyond their covalent radii's sum, but not a metal to a metal, Si or Ge, nor two cations that only share an edge. A bond is listed as broken or made only if their distance also changes by more than 0.5 Å.", "cells_with_a_value": 5, "doubts": ["Some of these results are doubtful; see the notes after them."], "median_barrier_to_permeation_eV": {"r²SCAN+rVV10": 0.65, "rev-vdW-DF2": 0.8, "PBE0-D3(BJ)": 0.82, "r²SCAN": 0.78}, "methods_with_dispersion_agree_on_that": {"on_the_sign": true, "spread_eV": 0.17, "as_a_percent_of_r²SCAN+rVV10's": 26}, "median_barrier_to_diffusion_eV": {"r²SCAN+rVV10": 0.81, "rev-vdW-DF2": 0.9, "PBE0-D3(BJ)": 0.91, "r²SCAN": 0.84}, "r²SCAN+rVV10's_medians_with_the_gas's_zero-point_energy_eV": {"permeation": 0.68, "diffusion": 0.84}, "rough_permeability": {"about": "By transition-state theory at each cell's highest top alone: (kT/h) × (q_top/q_gas) × exp(−E/kT) × L²/(3V) ÷ RT. E is the barrier to permeation with no zero-point energy, L the path's repeat and V the cell's volume. q_top is the partition function of the gas's vibrations there, less the lowest, and q_gas the free ideal gas's in a unit volume, both from the bottoms of their wells. Every method takes r²SCAN+rVV10's vibrations. For a dilute gas, the flux through a film is this times the difference in pressure, divided by the thickness. It leaves out other paths and tops, tunnelling, the film's own motion and any change in the film on heating. It's therefore uncertain by a power of ten at best, and by many where the barrier is high, the film is cold or the cells differ.", "median_log10_of_mol_per_m_s_Pa": {"25 °C": {"r²SCAN+rVV10": -24.9, "rev-vdW-DF2": -27.4, "PBE0-D3(BJ)": -27.8, "r²SCAN": -27.0}, "200 °C": {"r²SCAN+rVV10": -20.7, "rev-vdW-DF2": -22.3, "PBE0-D3(BJ)": -22.5, "r²SCAN": -22.0}, "400 °C": {"r²SCAN+rVV10": -18.5, "rev-vdW-DF2": -19.7, "PBE0-D3(BJ)": -19.8, "r²SCAN": -19.5}, "900 °C": {"r²SCAN+rVV10": -16.3, "rev-vdW-DF2": -17.0, "PBE0-D3(BJ)": -17.1, "r²SCAN": -16.9}}, "r²SCAN+rVV10's_in_each_cell": {"25 °C": [-24.9, -26.9, -22.2, -30.4, -19.0], "200 °C": [-20.7, -22.1, -19.0, -24.3, -17.1], "400 °C": [-18.5, -19.7, -17.4, -21.2, -16.1], "900 °C": [-16.3, -17.2, -15.7, -18.0, -15.0]}}, "by_cell": {"cell 1": {"search": "The potential tried 71 windows and relaxed 12 hops among 18 sites, in 5,319 force calls. The path repeats after 19.6 Å. DFT was run at 1 of its 7 tops, and at 0 of rival paths.", "highest_top": {"energy_above_the_free_gas_eV": {"r²SCAN+rVV10": 0.65, "rev-vdW-DF2": 0.8, "PBE0-D3(BJ)": 0.82, "r²SCAN": 0.78}, "r²SCAN+rVV10": {"it_is": "a converged saddle", "zero-point_energy_above_the_free_gas's_eV": 0.03, "gas's_wavenumbers_per_cm": [210, 320], "nearest_contacts_Å": "Ne···O 2.35, Ne···O 2.41, Ne···O 2.45, Ne···O 2.54, Ne···O 2.60, Ne···Si 2.62", "gas's_Bader_charge": -0.04, "from_its_centre_to_the_untouched_film's_nearest_atom_Å": 2.07, "film's_largest_move_Å": "O 0.31", "film's_strain_energy_eV": 0.21, "film's_bonds_changed": "none", "film's_atoms_within_4_Å_of_that_centre": "O 1.16 0.65 -1.94; O -0.77 -0.73 2.17; O 1.85 -0.57 1.50; O -2.47 -0.58 0.01; O -1.07 2.02 -1.23; Si -0.32 1.09 -2.35; Si 0.71 -1.40 2.27; Si -2.16 -1.24 1.46; N -1.43 -0.23 -2.59; Si -2.81 -0.33 -1.56; Si 2.76 0.61 -1.67; O 3.19 -0.63 -0.68; O 0.66 -2.87 1.58; Si 3.37 -0.61 0.94; N -1.96 -2.93 1.21; Si -2.65 2.46 -1.34; O 1.47 1.22 3.49; N 3.28 2.06 -0.91"}}, "barrier_to_diffusion_eV": {"r²SCAN+rVV10": 0.81, "rev-vdW-DF2": 0.9, "PBE0-D3(BJ)": 0.91, "r²SCAN": 0.84}, "the_step_across_that_top_in_r²SCAN+rVV10": {"gas's_move_Å": 4.9, "film's_largest_move_Å": 0.0, "smallest_ring_found_that_the_gas_passes_through": "Si₆NO₅", "top_above_the_minima_on_its_two_sides,_at_the_relaxations'_settings_eV": [0.76, 0.73]}}, "cell 2": {"search": "The potential tried 73 windows and relaxed 19 hops among 19 sites, in 7,841 force calls. The path repeats after 10.8 Å. DFT was run at 2 of its 2 tops, and at 2 of rival paths.", "highest_top": {"energy_above_the_free_gas_eV": {"r²SCAN+rVV10": 0.74, "rev-vdW-DF2": 0.9, "PBE0-D3(BJ)": 0.91, "r²SCAN": 0.87}, "r²SCAN+rVV10": {"it_is": "the highest of a few structures that were relaxed across the path, as no saddle converged near the proposed one", "zero-point_energy_above_the_free_gas's_eV": 0.03, "gas's_wavenumbers_per_cm": [200, 330], "nearest_contacts_Å": "Ne···O 2.34, Ne···O 2.46, Ne···O 2.47, Ne···N 2.51, Ne···O 2.52, Ne···Si 2.55", "gas's_Bader_charge": -0.05, "from_its_centre_to_the_untouched_film's_nearest_atom_Å": 2.17, "film's_largest_move_Å": "O 0.21", "film's_strain_energy_eV": 0.21, "film's_bonds_changed": "none", "film's_atoms_within_4_Å_of_that_centre": "O -0.61 2.06 0.91; O 2.44 0.23 -0.07; O -2.40 0.03 0.57; N 0.30 -1.67 -1.85; O 1.49 -1.80 0.94; Si -1.98 1.59 0.20; Si 1.01 -2.47 -0.50; O -1.74 1.58 -1.41; Si 2.46 -0.57 1.38; Si -1.89 0.59 -2.67; O -0.47 -0.43 3.31; N -2.44 -1.05 -2.30; N 2.12 0.37 2.81; N -0.39 0.57 -3.50; Si -1.24 -2.25 -2.52; Si 0.52 -0.91 -3.45; O -0.04 -3.63 -0.09; Si -3.30 -1.21 1.13; Si -0.21 3.11 2.09; Si 0.67 0.72 3.67; Si 3.56 1.36 -0.41"}}, "barrier_to_diffusion_eV": {"r²SCAN+rVV10": 0.9, "rev-vdW-DF2": 0.96, "PBE0-D3(BJ)": 0.95, "r²SCAN": 0.91}, "the_step_across_that_top_in_r²SCAN+rVV10": {"gas's_move_Å": 3.7, "film's_largest_move_Å": 0.4, "smallest_ring_found_that_the_gas_passes_through": "Si₇N₃O₄", "top_above_the_minima_on_its_two_sides,_at_the_relaxations'_settings_eV": [0.03, 0.81]}}, "cell 3": {"search": "The potential tried 71 windows and relaxed 11 hops among 21 sites, in 5,006 force calls. The path repeats after 15.9 Å. DFT was run at 2 of its 6 tops, and at 0 of rival paths.", "highest_top": {"energy_above_the_free_gas_eV": {"r²SCAN+rVV10": 0.49, "rev-vdW-DF2": 0.7, "PBE0-D3(BJ)": 0.64, "r²SCAN": 0.61}, "r²SCAN+rVV10": {"it_is": "the highest of a few structures that were relaxed across the path, as no saddle converged near the proposed one", "zero-point_energy_above_the_free_gas's_eV": 0.03, "gas's_wavenumbers_per_cm": [180, 290], "nearest_contacts_Å": "Ne···O 2.38, Ne···O 2.44, Ne···N 2.69, Ne···Si 2.73, Ne···N 2.77, Ne···N 2.80", "gas's_Bader_charge": -0.04, "from_its_centre_to_the_untouched_film's_nearest_atom_Å": 2.05, "film's_largest_move_Å": "O 0.38", "film's_strain_energy_eV": 0.22, "film's_bonds_changed": "none", "film's_atoms_within_4_Å_of_that_centre": "O 1.72 0.64 -1.52; O -1.46 -0.33 1.92; N -2.46 -0.89 -0.65; Si 1.40 -0.76 -2.22; N 2.31 -0.28 1.50; N 0.20 1.71 2.21; N -0.22 -1.27 -2.55; Si -2.43 -1.23 1.04; Si -1.65 -1.90 -1.83; Si -1.33 1.11 2.60; Si 1.41 0.64 2.74; O 1.87 2.56 0.23; O 2.23 -1.85 -1.38; Si 0.69 3.01 1.25; O -2.74 1.88 -0.58; Si 2.53 1.94 -1.10; Si -3.34 0.49 -1.18; O -1.90 -2.73 1.34; N -0.70 3.58 0.40; O -2.40 2.15 1.97; Si -2.32 2.95 0.57; Si 2.68 -1.84 2.08; O -1.58 -3.36 -1.13; N 0.76 -0.36 3.83"}}, "barrier_to_diffusion_eV": {"r²SCAN+rVV10": 0.65, "rev-vdW-DF2": 0.82, "PBE0-D3(BJ)": 0.74, "r²SCAN": 0.68}, "the_step_across_that_top_in_r²SCAN+rVV10": {"gas's_move_Å": 5.4, "film's_largest_move_Å": 0.2, "smallest_ring_found_that_the_gas_passes_through": "Si₆N₃O₃", "top_above_the_minima_on_its_two_sides,_at_the_relaxations'_settings_eV": [0.54, 0.44]}}, "cell 4": {"search": "The potential tried 72 windows and relaxed 22 hops among 16 sites, in 10,036 force calls. The path repeats after 11.4 Å. DFT was run at 1 of its 7 tops, and at 1 of rival paths. It found a dip beside the highest, and so searched on beyond that.", "highest_top": {"energy_above_the_free_gas_eV": {"r²SCAN+rVV10": 0.95, "rev-vdW-DF2": 1.18, "PBE0-D3(BJ)": 1.08, "r²SCAN": 1.07}, "r²SCAN+rVV10": {"it_is": "the highest of a few structures that were relaxed across the path, as no saddle converged near the proposed one", "zero-point_energy_above_the_free_gas's_eV": 0.03, "gas's_wavenumbers_per_cm": [170, 370], "nearest_contacts_Å": "Ne···N 2.31, Ne···O 2.41, Ne···N 2.48, Ne···O 2.55, Ne···O 2.60, Ne···O 2.62", "gas's_Bader_charge": -0.05, "from_its_centre_to_the_untouched_film's_nearest_atom_Å": 2.11, "film's_largest_move_Å": "O 0.32", "film's_strain_energy_eV": 0.27, "film's_bonds_changed": "none", "film's_atoms_within_4_Å_of_that_centre": "N -2.03 -0.28 -1.07; O 0.76 1.39 1.82; N 2.48 0.07 0.11; O -0.61 -2.47 -0.13; O 1.09 -1.28 1.98; O -0.12 1.36 -2.24; Si 1.97 1.58 0.78; Si 0.61 0.07 2.75; Si -2.03 -1.94 -0.63; Si 2.29 -1.48 0.92; Si -1.39 0.42 -2.49; O 1.49 2.50 -0.42; Si 0.51 2.71 -1.66; N 1.98 -2.62 -0.31; O -0.91 -0.08 3.18; Si 0.54 -3.41 -0.71; O -3.15 0.30 1.66; O -2.98 -2.21 0.64; O -0.89 -0.59 -3.65; Si -3.52 0.54 -1.34; Si 3.83 0.19 -0.93"}}, "barrier_to_diffusion_eV": {"r²SCAN+rVV10": 1.1, "rev-vdW-DF2": 1.25, "PBE0-D3(BJ)": 1.13, "r²SCAN": 1.11}, "the_step_across_that_top_in_r²SCAN+rVV10": {"gas's_move_Å": 4.6, "film's_largest_move_Å": 0.5, "smallest_ring_found_that_the_gas_passes_through": "Si₆N₃O₃", "larger_ring_found_around_the_gas_at_the_top": "Si₇N₂O₅", "top_above_the_minima_on_its_two_sides,_at_the_relaxations'_settings_eV": [0.01, 1.11]}}, "cell 5": {"search": "The potential tried 72 windows and relaxed 14 hops among 15 sites, in 7,809 force calls. The path repeats after 11.4 Å. DFT was run at 1 of its 3 tops, and at 0 of rival paths.", "highest_top": {"energy_above_the_free_gas_eV": {"r²SCAN+rVV10": 0.29, "rev-vdW-DF2": 0.48, "PBE0-D3(BJ)": 0.43, "r²SCAN": 0.41}, "r²SCAN+rVV10": {"it_is": "a converged saddle", "zero-point_energy_above_the_free_gas's_eV": 0.03, "gas's_wavenumbers_per_cm": [140, 280], "nearest_contacts_Å": "Ne···O 2.40, Ne···Si 2.55, Ne···O 2.58, Ne···N 2.67, Ne···O 2.69, Ne···O 2.77", "gas's_Bader_charge": -0.03, "from_its_centre_to_the_untouched_film's_nearest_atom_Å": 2.2, "film's_largest_move_Å": "O 0.21", "film's_strain_energy_eV": 0.1, "film's_bonds_changed": "none", "film's_atoms_within_4_Å_of_that_centre": "O 0.50 -0.87 -2.17; Si -0.20 1.36 2.14; O -0.81 -0.12 2.44; N -0.62 2.46 0.82; O -0.41 -2.60 -0.56; O 1.39 1.17 2.10; Si 0.91 -2.25 -1.46; O 1.10 2.15 -1.70; Si 0.07 3.02 -0.70; N 2.23 -2.22 -0.36; N 1.32 -1.91 2.25; Si -0.13 -1.51 3.02; Si -0.39 -0.20 -3.38; Si 1.82 -3.02 1.08; N -1.58 1.08 -3.26; O -3.13 -0.75 -2.13; O -1.21 3.27 -1.68; O -0.94 -2.85 2.57"}}, "barrier_to_diffusion_eV": {"r²SCAN+rVV10": 0.45, "rev-vdW-DF2": 0.57, "PBE0-D3(BJ)": 0.5, "r²SCAN": 0.46}, "the_step_across_that_top_in_r²SCAN+rVV10": {"gas's_move_Å": 6.1, "film's_largest_move_Å": 0.1, "smallest_ring_found_that_the_gas_passes_through": "Si₇N₃O₄", "top_above_the_minima_on_its_two_sides,_at_the_relaxations'_settings_eV": [0.42, 0.31]}}}, "notes_on_the_results": {"doubts": ["In r²SCAN+rVV10 the gas stops in a dip beside cell 4's highest top, and the top beyond that dip wasn't found, so the value is only a lower bound for that path."]}, "run_times": ["r²SCAN+rVV10 relaxation and vibrations of the free gas, in VASP (1 atoms): 50 s on 16 vCPUs (AMD EPYC).", "single points in r²SCAN+rVV10, then rev-vdW-DF2, then r²SCAN, then PBE0-D3(BJ), in VASP, 16 runs (1 to 111 atoms): 209 to 1,817 s each on 16 vCPUs (AMD EPYC, Intel Xeon).", "r²SCAN+rVV10 relaxation of the film alone, in VASP, 6 runs (110 atoms): 214 to 1,184 s each on 16 vCPUs (AMD EPYC, Intel Xeon).", "the search for sites and paths with the learned potential PET-MAD-S 1.6, 5 runs (111 atoms): 1,083 to 2,182 s each on 16 vCPUs (AMD EPYC, Intel Xeon).", "r²SCAN+rVV10 relaxation of the gas at a site, in VASP, 20 runs (111 atoms): 152 to 402 s each on 16 vCPUs (AMD EPYC, Intel Xeon).", "r²SCAN+rVV10 search for the saddle at a top, in VASP, 11 runs (111 atoms): 283 to 982 s each on 16 vCPUs (AMD EPYC, Intel Xeon).", "r²SCAN+rVV10 relaxations from both sides of the highest top, in VASP, 5 runs (111 atoms): 913 to 1,568 s each on 16 vCPUs (AMD EPYC, Intel Xeon).", "single points in r²SCAN+rVV10, in VASP, 10 runs (110 atoms): 239 to 382 s each on 16 vCPUs (AMD EPYC, Intel Xeon).", "r²SCAN+rVV10 vibrations of the gas in the held film, in VASP, 10 runs (111 atoms): 405 to 1,211 s each on 16 vCPUs (AMD EPYC, Intel Xeon)."]}